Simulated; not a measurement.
{"material": "amorphous Y₀.₉Nb₀.₁O₁.₆ on monolayer WSe₂", "family": "amorphous insulators on monolayer channels", "design": {"channel": "WSe2", "host": "Y", "guest": "Nb", "share": 0.1, "nitrogen": 0}, "what": "one periodic stack of amorphous Y₀.₉Nb₀.₁O₁.₆ and monolayer WSe₂, with two interfaces", "formula": "Nb4W12Y40H8O74Se24", "method": "A stack is periodic, with one perfect trigonal prismatic sheet of 12 formula units between the two faces of a film of the insulator. The film was melted and quenched alone by the learned potential PET-MAD, with every mass set to 25 u, and four hydrogens on each face, which extra anions balance (two H₂O in an oxide). Restraints kept it within 21 Å, the anions apart, and each hydrogen on an anion near its face. That potential, with D3's dispersion, laid the sheet on the film and set the stack's height. Then r²SCAN+rVV10 relaxed its atoms for up to about eight steps at Γ, and r²SCAN at one other k-point lined up the sheet and the film's middle by the potentials at their atoms. The insulator's edges are medians over 6 cells of the glass alone, which PET-MAD quenched and r²SCAN relaxed. They are from PBE0 with 1/ε∞ of exact exchange, in one snapshot of PET-MAD's zero-point and 300 K vibrations. The sheet is cut from the 2H crystal, as r²SCAN+rVV10 relaxes that. Its edges are the free sheet's in HSE06, each moved as spin–orbit coupling moves r²SCAN's. The code is our DFT code, but for the crystal, the spin–orbit shifts and the glass's ε∞, which are VASP's.", "check_against_measurements": {"summary": "This method failed its check, against 20 barriers for holes by photoemission on MoS₂ and WS₂ of one or more layers. A change of insulator was 1.31 eV off (root mean square), where 0.5 was allowed and predicting no change gives 1.28. The values were 1.0 eV off, and the worst, one each of TiO₂ and ZnO, 2.5 eV. Three changes of channel on silica were 0.95 eV off, against 0.57. Six conduction edges by internal photoemission were from 0.4 eV too low to 1.4 eV too high. These figures are from before hydrogen was tethered to the anions in the melt. The channel's gap, which the barrier for electrons subtracts, is unchecked, as are the density, the permittivity and the bonds.", "properties": {}}, "caveats": ["The barriers rest on the dipoles of the film's faces, which the potential and the assumed amount of hydrogen set, and the standard errors leave that out. The potential feels no long-range field, and nothing keeps a film unpolarised. So a stack's barriers are for the film's middle, between faces whose own can differ by 2 eV. An insulator that is grown on a sheet may meet it quite differently, and its screening of the sheet's gap isn't included.", "A stack has a gap if r²SCAN gives it over 0.3 eV at its one k-point. The others are averaged in, and the mean is unsound if they are the majority.", "By our own rule, a cell is partly crystallised if its cations' strongest Bragg peak is over half a perfect crystal's. Glassy ones have 0.15 to 0.4 of it, and some lie between.", "The hybrid's gaps of these glasses can miss those of real films by about 2 eV either way. Silica's is 9.9 eV against a measured 8.9 (Afanas'ev and Stesmans, 2000).", "The quick quench leaves defects in some films, such as molecules of water, or silicon with under four anions."], "this_stack": {"electron_barrier_ev": 2.639, "hole_barrier_ev": 1.298, "r2scan_gap_at_one_k_point_ev": 1.749}, "mean_of_all_stacks": {"electron_barrier_ev": 2.531, "hole_barrier_ev": 1.403, "percent_with_a_gap": 100.0}, "partly_crystallised": false, "strongest_bragg_peak_of_the_cations": 0.283, "closest_pair_across_without_hydrogen": {"atoms": "Se–O", "angstrom": 3.11}, "hydrogens_on_no_anion": 0, "oxygens_with_two_or_more_hydrogens": 0, "quench_ps": 15.3, "structure_from_learned_potential": {"lattice_angstrom": [[11.424, 0.0, 0.0], [-5.712, 9.894, 0.0], [0.0, 0.0, 23.483]], "sites_fractional": [["W", 0.1723, 0.6774, 0.0666], ["Se", 0.838, 0.3436, 0.9952], ["Se", 0.8376, 0.3439, 0.1341], ["W", 0.3375, 0.009, 0.0674], ["Se", 0.0067, 0.6783, 0.9954], ["Se", 0.0052, 0.6767, 0.1378], ["W", 0.1728, 0.1765, 0.0661], ["Se", 0.8396, 0.843, 0.9951], ["Se", 0.8378, 0.8434, 0.1372], ["W", 0.3396, 0.5126, 0.0656], ["Se", 0.0069, 0.1759, 0.9953], ["Se", 0.0052, 0.177, 0.1365], ["W", 0.5054, 0.844, 0.0666], ["Se", 0.1727, 0.5117, 0.9948], ["Se", 0.171, 0.5082, 0.1363], ["W", 0.5082, 0.3443, 0.066], ["Se", 0.1722, 0.0092, 0.996], ["Se", 0.1712, 0.0111, 0.138], ["W", 0.6721, 0.6769, 0.066], ["Se", 0.3409, 0.3448, 0.996], ["Se", 0.3414, 0.3459, 0.1342], ["W", 0.8386, 0.0092, 0.0657], ["Se", 0.506, 0.6783, 0.995], ["Se", 0.5056, 0.6773, 0.1372], ["W", 0.6702, 0.1749, 0.0656], ["Se", 0.3386, 0.8437, 0.9959], ["Se", 0.3391, 0.8435, 0.1379], ["W", 0.8387, 0.5126, 0.0657], ["Se", 0.502, 0.174, 0.9958], ["Se", 0.5056, 0.1766, 0.1375], ["W", 0.0051, 0.8434, 0.0669], ["Se", 0.6723, 0.5107, 0.9946], ["Se", 0.6728, 0.5111, 0.1372], ["W", 0.0063, 0.3438, 0.065], ["Se", 0.6713, 0.0087, 0.995], ["Se", 0.6737, 0.0111, 0.1368], ["O", 0.2516, 0.1077, 0.739], ["O", 0.8522, 0.7377, 0.4485], ["O", 0.8259, 0.2914, 0.5687], ["O", 0.1251, 0.7913, 0.3978], ["O", 0.4403, 0.7757, 0.3812], ["Y", 0.1703, 0.4275, 0.6515], ["Y", 0.1027, 0.7276, 0.3057], ["O", 0.3266, 0.5554, 0.8275], ["O", 0.9222, 0.2704, 0.4706], ["O", 0.263, 0.2938, 0.2596], ["O", 0.0163, 0.9815, 0.3825], ["O", 0.7268, 0.4383, 0.5272], ["O", 0.6984, 0.8884, 0.3482], ["Y", 0.9695, 0.5283, 0.7248], ["O", 0.2871, 0.9912, 0.4841], ["Y", 0.3883, 0.5643, 0.4156], ["O", 0.3125, 0.4093, 0.7206], ["Y", 0.4048, 0.0505, 0.7001], ["Y", 0.3214, 0.8425, 0.4318], ["Y", 0.7846, 0.7648, 0.7452], ["O", 0.6494, 0.5808, 0.5806], ["O", 0.3725, 0.5304, 0.3239], ["O", 0.4939, 0.4239, 0.4043], ["O", 0.8907, 0.6518, 0.3263], ["O", 0.4439, 0.3653, 0.8038], ["Y", 0.7824, 0.2505, 0.6627], ["O", 0.3339, 0.8405, 0.5874], ["O", 0.8306, 0.0856, 0.6346], ["Y", 0.7992, 0.3485, 0.3294], ["O", 0.7388, 0.0814, 0.7352], ["O", 0.9069, 0.2959, 0.2589], ["Y", 0.5736, 0.4951, 0.4892], ["O", 0.4975, 0.9111, 0.4956], ["Nb", 0.25, 0.7406, 0.6535], ["O", 0.6143, 0.2783, 0.8686], ["O", 0.6219, 0.1667, 0.482], ["Y", 0.122, 0.4565, 0.4906], ["O", 0.5707, 0.9704, 0.2684], ["Y", 0.3987, 0.1863, 0.4265], ["O", 0.3442, 0.6292, 0.6266], ["O", 0.5668, 0.1038, 0.6326], ["Y", 0.9489, 0.1137, 0.72], ["O", 0.8169, 0.9956, 0.4779], ["O", 0.2541, 0.6622, 0.2669], ["O", 0.3915, 0.3877, 0.6207], ["O", 0.9864, 0.3389, 0.6968], ["O", 0.5873, 0.7664, 0.7239], ["O", 0.2821, 0.6533, 0.4731], ["O", 0.077, 0.5917, 0.6298], ["Y", 0.588, 0.3723, 0.6063], ["O", 0.6012, 0.2977, 0.293], ["Y", 0.1462, 0.4223, 0.3125], ["Y", 0.0995, 0.8908, 0.7747], ["O", 0.461, 0.2735, 0.5236], ["Y", 0.2577, 0.2567, 0.5422], ["O", 0.3589, 0.4665, 0.5053], ["Y", 0.4707, 0.3977, 0.3105], ["O", 0.2059, 0.6193, 0.7231], ["Nb", 0.7855, 0.3215, 0.4896], ["O", 0.1273, 0.1937, 0.658], ["O", 0.2582, 0.8336, 0.8015], ["O", 0.418, 0.8651, 0.7], ["Y", 0.4388, 0.7208, 0.5382], ["Y", 0.6293, 0.3951, 0.7601], ["Y", 0.3974, 0.7464, 0.7779], ["O", 0.2508, 0.2766, 0.8756], ["O", 0.7955, 0.4526, 0.654], ["O", 0.4631, 0.0374, 0.3864], ["Y", 0.9125, 0.1476, 0.5514], ["Y", 0.1312, 0.0726, 0.2982], ["Y", 0.0765, 0.939, 0.4656], ["O", 0.7679, 0.3976, 0.4172], ["O", 0.4961, 0.2802, 0.6907], ["O", 0.7915, 0.3498, 0.7632], ["Nb", 0.3067, 0.2507, 0.6832], ["O", 0.7849, 0.1607, 0.3641], ["Y", 0.8097, 0.0628, 0.2866], ["Y", 0.4502, 0.071, 0.2971], ["O", 0.1724, 0.0106, 0.8529], ["Y", 0.0382, 0.1022, 0.8609], ["O", 0.3012, 0.1159, 0.6216], ["Y", 0.7708, 0.8046, 0.525], ["O", 0.6477, 0.5636, 0.7118], ["O", 0.9271, 0.9104, 0.6865], ["O", 0.18, 0.8563, 0.6812], ["O", 0.4997, 0.1375, 0.7816], ["O", 0.9288, 0.9551, 0.7962], ["O", 0.0996, 0.2503, 0.7895], ["Y", 0.4998, 0.7585, 0.2977], ["Y", 0.9092, 0.5811, 0.5766], ["Y", 0.0105, 0.1708, 0.4111], ["O", 0.0222, 0.5129, 0.3435], ["O", 0.9255, 0.6825, 0.7638], ["Y", 0.6248, 0.9329, 0.6635], ["Y", 0.3818, 0.1724, 0.8476], ["Y", 0.8294, 0.8018, 0.3465], ["O", 0.5818, 0.6951, 0.4767], ["O", 0.034, 0.1992, 0.3222], ["Y", 0.0759, 0.9539, 0.6215], ["O", 0.541, 0.9185, 0.838], ["O", 0.9636, 0.789, 0.5612], ["Nb", 0.2847, 0.3839, 0.8087], ["Y", 0.6421, 0.9847, 0.4186], ["Y", 0.5302, 0.6079, 0.6514], ["O", 0.1118, 0.3367, 0.5655], ["O", 0.198, 0.1695, 0.4541], ["O", 0.9128, 0.9413, 0.2724], ["O", 0.6243, 0.8037, 0.595], ["O", 0.0459, 0.0526, 0.547], ["O", 0.1661, 0.3987, 0.4067], ["O", 0.2249, 0.9376, 0.2774], ["Y", 0.6898, 0.1482, 0.8131], ["Y", 0.4531, 0.0477, 0.5459], ["O", 0.9799, 0.5327, 0.4968], ["O", 0.3406, 0.1825, 0.339], ["Y", 0.9321, 0.6096, 0.4173], ["O", 0.8572, 0.1493, 0.8701], ["O", 0.6262, 0.6402, 0.2839], ["H", 0.2626, 0.3141, 0.2199], ["H", 0.2577, 0.6753, 0.2263], ["H", 0.8965, 0.323, 0.2212], ["H", 0.6887, 0.6561, 0.2533], ["H", 0.571, 0.8949, 0.8722], ["H", 0.8757, 0.2107, 0.9014], ["H", 0.2794, 0.8665, 0.84], ["H", 0.6584, 0.3319, 0.9018]]}, "structure_after_r2scan": {"lattice_angstrom": [[11.424, 0.0, 0.0], [-5.712, 9.894, 0.0], [0.0, 0.0, 23.483]], "sites_fractional": [["W", 0.2096, 0.7395, 0.0632], ["Se", 0.8746, 0.4047, 0.9919], ["Se", 0.8777, 0.4079, 0.1332], ["W", 0.3753, 0.0712, 0.0652], ["Se", 0.0439, 0.7403, 0.9917], ["Se", 0.0431, 0.7391, 0.1348], ["W", 0.2118, 0.2401, 0.0638], ["Se", 0.8776, 0.9067, 0.9916], ["Se", 0.876, 0.9054, 0.1344], ["W", 0.3774, 0.5735, 0.0624], ["Se", 0.0448, 0.2381, 0.9922], ["Se", 0.0435, 0.2396, 0.1342], ["W", 0.5431, 0.9062, 0.0642], ["Se", 0.21, 0.5732, 0.9913], ["Se", 0.2092, 0.5709, 0.1329], ["W", 0.5436, 0.4066, 0.064], ["Se", 0.2113, 0.0732, 0.9932], ["Se", 0.2083, 0.072, 0.1355], ["W", 0.71, 0.7396, 0.0629], ["Se", 0.3779, 0.4063, 0.9919], ["Se", 0.3785, 0.4095, 0.134], ["W", 0.8761, 0.0722, 0.0632], ["Se", 0.5436, 0.7411, 0.9919], ["Se", 0.5433, 0.7389, 0.1347], ["W", 0.7092, 0.2382, 0.0642], ["Se", 0.3769, 0.9069, 0.9928], ["Se", 0.3757, 0.9041, 0.1358], ["W", 0.8768, 0.5738, 0.0628], ["Se", 0.5409, 0.2375, 0.9944], ["Se", 0.543, 0.2393, 0.136], ["W", 0.0434, 0.9059, 0.0635], ["Se", 0.7089, 0.572, 0.9919], ["Se", 0.7112, 0.5741, 0.1345], ["W", 0.043, 0.4053, 0.0623], ["Se", 0.7083, 0.072, 0.9927], ["Se", 0.7104, 0.0719, 0.1354], ["O", 0.2461, 0.0899, 0.7443], ["O", 0.8448, 0.7257, 0.4488], ["O", 0.8139, 0.2718, 0.5701], ["O", 0.1152, 0.7746, 0.3981], ["O", 0.4288, 0.7546, 0.3825], ["Y", 0.1594, 0.4079, 0.6532], ["Y", 0.0891, 0.7166, 0.307], ["O", 0.3186, 0.5371, 0.8299], ["O", 0.9145, 0.2543, 0.4723], ["O", 0.2788, 0.2555, 0.2489], ["O", 0.0076, 0.9719, 0.3829], ["O", 0.7158, 0.42, 0.529], ["O", 0.6859, 0.873, 0.3487], ["Y", 0.9597, 0.509, 0.7258], ["O", 0.2762, 0.9751, 0.4847], ["Y", 0.3765, 0.5445, 0.4162], ["O", 0.3001, 0.3935, 0.7217], ["Y", 0.3908, 0.0283, 0.6975], ["Y", 0.3114, 0.8252, 0.4329], ["Y", 0.7697, 0.7447, 0.7474], ["O", 0.6374, 0.5624, 0.5815], ["O", 0.3553, 0.5066, 0.3227], ["O", 0.4805, 0.4051, 0.4055], ["O", 0.8793, 0.6434, 0.3276], ["O", 0.4296, 0.3431, 0.7994], ["Y", 0.7716, 0.2303, 0.6642], ["O", 0.3213, 0.8255, 0.5889], ["O", 0.8213, 0.0644, 0.6359], ["Y", 0.7832, 0.3263, 0.3321], ["O", 0.7296, 0.0609, 0.7359], ["O", 0.8803, 0.2727, 0.257], ["Y", 0.5625, 0.4765, 0.4904], ["O", 0.4864, 0.8933, 0.4964], ["Nb", 0.2389, 0.7196, 0.6539], ["O", 0.599, 0.2658, 0.8612], ["O", 0.6138, 0.1497, 0.4828], ["Y", 0.1133, 0.4409, 0.4938], ["O", 0.5614, 0.9534, 0.2681], ["Y", 0.3881, 0.1695, 0.4279], ["O", 0.3319, 0.6108, 0.6266], ["O", 0.5569, 0.0819, 0.6327], ["Y", 0.9383, 0.0936, 0.7213], ["O", 0.8053, 0.977, 0.4796], ["O", 0.2424, 0.6516, 0.2708], ["O", 0.3811, 0.3688, 0.6233], ["O", 0.9754, 0.3183, 0.6978], ["O", 0.5744, 0.7468, 0.7251], ["O", 0.2712, 0.6372, 0.4745], ["O", 0.0654, 0.5701, 0.6302], ["Y", 0.578, 0.3553, 0.608], ["O", 0.5886, 0.277, 0.2947], ["Y", 0.1321, 0.4174, 0.3154], ["Y", 0.0817, 0.8674, 0.774], ["O", 0.4497, 0.2557, 0.5252], ["Y", 0.2473, 0.2398, 0.5444], ["O", 0.3474, 0.4504, 0.5068], ["Y", 0.459, 0.3776, 0.311], ["O", 0.1932, 0.5983, 0.7242], ["Nb", 0.7775, 0.3053, 0.4914], ["O", 0.12, 0.1729, 0.6611], ["O", 0.2428, 0.8132, 0.8031], ["O", 0.4047, 0.8431, 0.7008], ["Y", 0.4294, 0.7028, 0.5387], ["Y", 0.6236, 0.3784, 0.7604], ["Y", 0.3844, 0.7282, 0.7796], ["O", 0.2437, 0.2555, 0.876], ["O", 0.7837, 0.4332, 0.656], ["O", 0.4549, 0.0198, 0.3869], ["Y", 0.9021, 0.1285, 0.5523], ["Y", 0.1237, 0.0595, 0.2978], ["Y", 0.0663, 0.9279, 0.4671], ["O", 0.7562, 0.3809, 0.4188], ["O", 0.487, 0.2602, 0.6916], ["O", 0.7831, 0.3285, 0.7635], ["Nb", 0.3003, 0.2357, 0.6869], ["O", 0.7853, 0.1454, 0.3666], ["Y", 0.7971, 0.046, 0.287], ["Y", 0.437, 0.053, 0.2982], ["O", 0.1543, 0.9828, 0.8544], ["Y", 0.0286, 0.082, 0.8617], ["O", 0.2913, 0.0972, 0.6243], ["Y", 0.7603, 0.7862, 0.527], ["O", 0.6352, 0.5445, 0.7124], ["O", 0.9216, 0.889, 0.6905], ["O", 0.1651, 0.8341, 0.6828], ["O", 0.4909, 0.1087, 0.7785], ["O", 0.9151, 0.9346, 0.798], ["O", 0.0901, 0.2313, 0.7909], ["Y", 0.491, 0.7417, 0.2994], ["Y", 0.8977, 0.5636, 0.5783], ["Y", 0.0016, 0.1609, 0.4091], ["O", 0.0023, 0.4972, 0.3439], ["O", 0.9076, 0.658, 0.7661], ["Y", 0.6132, 0.914, 0.6645], ["Y", 0.3621, 0.1419, 0.8378], ["Y", 0.821, 0.7918, 0.3508], ["O", 0.5719, 0.677, 0.4773], ["O", 0.0362, 0.1965, 0.3187], ["Y", 0.0665, 0.9356, 0.6232], ["O", 0.5328, 0.8987, 0.8397], ["O", 0.9506, 0.7706, 0.5627], ["Nb", 0.2742, 0.3652, 0.81], ["Y", 0.6329, 0.9675, 0.421], ["Y", 0.5183, 0.5897, 0.6525], ["O", 0.1008, 0.3166, 0.5675], ["O", 0.1878, 0.1571, 0.4556], ["O", 0.9022, 0.929, 0.2737], ["O", 0.6131, 0.7846, 0.5963], ["O", 0.0375, 0.0355, 0.5488], ["O", 0.1527, 0.3884, 0.4077], ["O", 0.213, 0.9228, 0.2764], ["Y", 0.6788, 0.1274, 0.813], ["Y", 0.4435, 0.0313, 0.5466], ["O", 0.9675, 0.5139, 0.4981], ["O", 0.3289, 0.1624, 0.3411], ["Y", 0.9212, 0.5936, 0.4182], ["O", 0.8528, 0.1359, 0.8705], ["O", 0.6119, 0.6197, 0.2869], ["H", 0.2532, 0.2988, 0.2204], ["H", 0.2492, 0.6704, 0.2305], ["H", 0.858, 0.3005, 0.2219], ["H", 0.6856, 0.6358, 0.2618], ["H", 0.5734, 0.8722, 0.8693], ["H", 0.8975, 0.2254, 0.8872], ["H", 0.2532, 0.8383, 0.8428], ["H", 0.6412, 0.3251, 0.8931]]}, "definitions": "The barrier for holes is the channel's valence edge less the insulator's, and that for electrons is the insulator's conduction edge less the channel's. By our own rule, the glass's valence edge passes over one filled level for every 20 anions, which in oxides usually puts it 0.2 to 0.7 eV under the highest, and with nitrogen can put it further. Its conduction edge passes over up to as many empty levels that are spread over fewer than ten atoms.", "run_times": ["r²SCAN and HSE06 on the channel in our DFT code, 2 runs (3 to 12 atoms): 24 to 45 s each on 16 vCPUs (AMD EPYC, Intel Xeon).", "melt, quench and vibrations of the glass with PET-MAD, 6 runs (99 atoms): 1,892 to 1,961 s each on 4 vCPUs (AMD EPYC).", "r²SCAN relaxation of the glass in our DFT code, 6 runs (99 atoms): 139 to 394 s each on 16 vCPUs (AMD EPYC).", "levels of the glass in our DFT code, once with HSE06 and twice with dielectric-dependent PBE0, 6 runs (99 atoms): 186 to 513 s each on 16 vCPUs (AMD EPYC).", "melt and quench of the film with PET-MAD, 16 runs (126 atoms): 1,921 to 4,593 s each on 4 vCPUs (AMD EPYC).", "relaxation of the sheet on the film with PET-MAD and D3, 16 runs (162 atoms): 393 to 769 s each on 4 vCPUs (AMD EPYC, Intel Xeon).", "r²SCAN+rVV10 relaxation of the stack in our DFT code, 15 runs (162 atoms): 89 to 144 s each on 16 vCPUs (AMD EPYC, Intel Xeon).", "r²SCAN+rVV10 relaxation of the stack in our DFT code, with no result as it stopped with an error, 2 runs: 157 to 203 s each on 16 vCPUs (AMD EPYC)."]}